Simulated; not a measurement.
{"material": "amorphous Hf₅₄Si₂₄Al₁₁Mg₁₁ oxide", "nominal_atomic_percent": {"Al": 3.88, "Hf": 19.05, "Mg": 3.88, "O": 64.73, "Si": 8.47}, "how_its_cells_were_made": "The learned potential PET-MAD-S 1.6 cooled 6 melts of about 100 atoms (starting temperature 3900 to 4500 K) at 86 to 99 K/ps, with its pressure corrected to DFT's, to 45% of their starting temperature, and then to 300 K in a few ps. VASP, in r²SCAN+rVV10 without spin, then relaxed each glass's atoms and volume at 0 K. Springs kept the hot anions from pairing. So fast a quench leaves more disorder than a real glass has, and the composition may really crystallise or unmix.", "cell": "Number 5 of 6. One cell's values scatter about the glass's.", "atoms_in_the_cell": {"Al": 4, "Hf": 19, "Mg": 4, "O": 64, "Si": 8}, "structure": {"method": "A learned potential's quench, last relaxed in r²SCAN+rVV10 by our DFT code.", "cubic_cell_side_angstrom": 10.838, "positions_angstrom": {"Al": [[9.01, 0.1, 7.44], [9.35, 2.66, 10.09], [10.6, 2.63, 5.98], [2.66, 5.93, 9.46]], "Hf": [[5.43, 3.51, 2.28], [0.72, 0.63, 2.15], [0.97, 0.15, 9.55], [5.59, 0.92, 4.5], [5.16, 5.83, 7.57], [4.65, 8.44, 10.27], [6.75, 6.23, 3.97], [4.77, 8.96, 2.56], [8.67, 10.63, 0.75], [0.91, 10.73, 5.57], [8.47, 9.55, 3.69], [1.71, 3.23, 8.69], [3.93, 0.9, 0.13], [0.71, 4.2, 1.3], [8.21, 7.52, 6.63], [5.46, 3.51, 9.83], [7.44, 7.72, 0.67], [3.86, 0.57, 7.84], [2.39, 8.46, 7.78]], "Mg": [[8.37, 4.72, 1.49], [4.82, 8.45, 5.62], [10.73, 5.68, 7.47], [10.64, 8.52, 10.59]], "O": [[8.77, 8.93, 10.57], [6.98, 2.61, 5.5], [8.43, 9.35, 7.02], [8.89, 6.27, 8.15], [6.46, 5.47, 9.14], [7.71, 5.24, 5.54], [2.19, 5.46, 2.01], [10.12, 0.92, 6.23], [10.71, 10.48, 0.46], [6.14, 3.37, 7.93], [7.9, 1.39, 7.7], [7.33, 4.02, 3.34], [3.0, 2.51, 7.05], [3.94, 7.23, 8.6], [5.4, 7.61, 1.14], [4.78, 5.12, 3.59], [10.19, 5.47, 2.27], [8.61, 3.9, 9.13], [0.58, 7.26, 3.77], [1.08, 2.55, 2.22], [8.47, 6.08, 10.72], [8.07, 7.73, 4.6], [10.25, 9.37, 4.86], [5.85, 1.69, 2.68], [3.05, 6.97, 0.01], [4.54, 10.14, 4.19], [7.4, 6.32, 2.19], [4.23, 2.87, 0.71], [1.29, 2.04, 5.25], [8.28, 1.39, 10.62], [3.97, 9.54, 6.97], [6.54, 3.97, 0.69], [4.91, 4.6, 6.07], [7.26, 9.51, 1.95], [10.11, 10.69, 8.73], [2.54, 4.37, 5.04], [5.47, 1.06, 6.66], [1.26, 8.93, 9.36], [10.24, 6.97, 6.11], [3.91, 2.18, 4.54], [9.75, 3.54, 0.71], [2.6, 1.56, 9.35], [4.8, 10.12, 0.88], [1.83, 10.78, 7.45], [9.48, 3.36, 4.91], [1.57, 6.47, 8.16], [7.27, 10.7, 4.64], [3.83, 4.59, 9.02], [6.44, 8.23, 9.75], [1.45, 8.63, 5.96], [1.5, 4.62, 10.18], [0.19, 2.21, 9.55], [9.53, 0.19, 2.62], [5.1, 1.54, 9.39], [3.0, 8.12, 2.38], [3.68, 10.1, 9.44], [1.53, 10.68, 3.72], [6.21, 7.26, 6.71], [0.36, 3.74, 7.25], [9.38, 8.1, 2.21], [0.75, 7.42, 1.15], [2.13, 0.4, 0.74], [5.53, 7.76, 3.94], [3.69, 6.73, 5.74]], "Si": [[0.2, 7.96, 5.15], [6.66, 2.13, 7.07], [8.12, 5.41, 9.29], [7.95, 3.78, 4.85], [2.75, 2.79, 5.44], [2.35, 6.96, 1.49], [3.89, 5.29, 5.01], [10.54, 7.04, 2.42]]}}, "density": {"method": "The volume that VASP's r²SCAN+rVV10 gave after the learned potential's quench.", "known_error": "It was 4% from the measured density (root mean square) in 45 oxide glasses and dense films.", "g_per_cm3": 6.32}, "thermal_conductivity": {"method": "Calculated by the harmonic theory of Allen and Feldman, in r²SCAN+rVV10 without spin, by our plane-wave PAW DFT code. That relaxed the cell's atoms again at its volume, to 0.003 eV/Å, and found its force constants by perturbation theory, at 500 eV and Γ. They were interpolated to 4×4×4 wavevectors, with the long-ranged forces of the Born charges. A mode's diffusivity sums its couplings to the others by the heat flux, and we gave that sum's delta function a Gaussian's standard deviation of 1.3 meV, which is four spacings of the lower half of the modes. The modes have Bose–Einstein statistics, and the structure is frozen at every temperature. Anharmonicity, the long free paths of sound waves, any electrons' heat and a film's interfaces are left out.", "known_error": "It usually reads low, and it failed its check on films. For about 55 bulk oxide glasses at room temperature, it gave a median 0.8 of the measured value, and 0.65 to 1.1 for eight in ten. About a quarter of those were measured as diffusivities, which we multiplied by our own heat capacities. For 19 oxide and nitride films the median was 0.8 too, but that range was 0.5 to 1.6, and it predicted the changes between one laboratory's films no better than assuming none. In–Zn and In–Ga–Zn oxides read 0.45 to 0.75, and no oxide of Hf or Zr could be checked. Other temperatures are nearly unchecked, and the cold values can be much lower still, as Si₃N₄'s was at 100 K.", "at_300_k_w_per_m_k": 0.648, "along_x_y_and_z_at_300_k_w_per_m_k": [0.623, 0.667, 0.654], "by_temperature_w_per_m_k": {"100 K": 0.323, "150 K": 0.443, "200 K": 0.532, "250 K": 0.599, "300 K": 0.648, "400 K": 0.712, "500 K": 0.749, "600 K": 0.772}}, "dielectric_response": {"method": "Perturbation theory in r²SCAN+rVV10 by our DFT code, on a shifted 2×2×2 mesh, with the ions' part from the harmonic modes at Γ. One soft mode can dominate that part in a cell.", "known_error": "These weren't themselves checked against measurements. In 356 oxide cells both constants were a median 2% above those of a method in VASP, whose static constant erred by about 25% against measured oxides. That one was 1.6 to 1.8 times too high for five of nine films with much La or Zr, and only 0.4 to 0.6 of the four highest measured constants, those of Nb₂O₅, SrTa₂O₆, LaLuO₃ and a bismuth borate.", "electronic_dielectric_constant": 3.38, "static_dielectric_constant": 11.2, "mean_born_charges_e": {"Al": 2.91, "Hf": 4.54, "Mg": 2.16, "O": -2.09, "Si": 3.41}}, "run_times": ["r²SCAN+rVV10 relaxation, perturbation theory with a field and Allen–Feldman sums in our DFT code (99 atoms): 587 s on 16 vCPUs (AMD EPYC)."]}